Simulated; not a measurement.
{"formula": "MgInSb", "space_group": "Pnma", "property": "lattice thermal conductivity", "of": {"temperature_K": 600}, "method": {"name": "the phonons' Boltzmann equation with three-phonon, four-phonon and isotope scattering, and wave-like tunnelling between branches, on forces from r²SCAN+rVV10", "program": "The DFT code, phono3py 4.13 and FourPhonon 1.3, with our own scripts for the force constants", "known_error": "In our tests near 300 K, some in PBEsol, crystals that were too anharmonic for this method or had imaginary modes came out at 0.3 to 4 times the measured value."}, "notes": ["The crystal is taken as perfectly ordered, and any mixing of its elements on one kind of site, as in a solid solution, would usually lower the conductivity, and greatly if their masses differ widely.", "Wavevectors q are in the reciprocal axes of the conventional cell.", "The values leave out spin–orbit coupling."], "caution": "Some of these results are doubtful; see the notes after them.", "structure": {"cell": {"a": 9.258, "b": 4.748, "c": 7.586}, "sites": [["Mg", "4c", 0.1295, 0.25, 0.0726], ["In", "4c", 0.0554, 0.25, 0.6145], ["Sb", "4c", 0.3204, 0.25, 0.3654]], "relaxed_in": "r²SCAN+rVV10", "starting_structure": "a calculated one from the Alexandria database"}, "values": {"conductivity_W_per_m_K": null}, "ground_state": {"method": "r²SCAN+rVV10", "program": "dft", "energy_above_hull_meV_per_atom": 65, "magnetic_order": "none"}, "notes_on_the_results": {"notes": ["The conductivity isn't settled, since in displacements as large as thermal motion's at 600 K the cubic forces are 40.3% of the harmonic ones, and we trust force constants of the lattice at rest only up to 30%. The fitted force constants give no imaginary phonon.", "Its phonons' widths are on average 15.4% of their frequencies, counting none as over 100%, where we trust this perturbation theory only up to 8%. Without four-phonon scattering, whose calculated rates are unsure once they are so high, the mean width would be 10.1%. The solution itself came to 0.35 W/(m K), as a mean over directions. That and the figures below may be far off, and count as no values. In our tests, crystals that were too anharmonic mostly came out at 0.4 to 0.9 times their measured conductivities, but CuI at 4 times. The force constants were fitted to the forces in 118 randomly displaced supercells, with Born charges found by perturbation theory with r²SCAN.", "By direction, the solution came to 0.32 W/(m K) along a, 0.37 along b and 0.37 along c.", "The heat capacity is 1.48 MJ/(m³ K). In displacements as large as classical thermal motion's, the cubic forces are 40% of the harmonic ones. The strongest bonds set that figure, which says little of a loosely held atom. Over all the modes, most of which carry little heat, the phonons' widths are on average 15.4% of their frequencies, and would be 10.1% without four-phonon scattering. Four-phonon collisions make 31% of the scattering of those that carry the heat.", "Half of the heat is carried by phonons below 24 cm⁻¹, and nine tenths below 107, in a spectrum that reaches 248 and whose widest gap runs from 129 to 178. Half is carried by free paths of over 5.5 nm, in modes that hold 0.54% of the heat capacity. Half is carried by phonons that are faster than 1.4 km/s, and half by those that live longer than 3.4 ps. These medians follow whichever modes still carry the heat, so more scattering can raise them.", "By frequency, in steps of 20 cm⁻¹ from zero, the shares of the heat are 38, 28, 12, 8, 3, 4, 1, 0, 0 and 2%, with 4% above 200. By branch, counted from the lowest at each wavevector, the first 6 carry 29, 17, 14, 3, 5 and 5%, and the other 30 together 28%.", "These are the 8 modes with the largest shares of the heat on this mesh of 637 wavevectors, each with its number of equivalent wavevectors, its frequency, speed and lifetime, and their joint share: branch 3 at q = (0, 0, 1/7), ×2, 20 cm⁻¹, 2.8 km/s, 14 ps, 4.7%; branch 3 at q = (1/7, 0, 0), ×2, 17 cm⁻¹, 3.1 km/s, 12 ps, 3.8%; branch 1 at q = (1/7, 1/13, 0), ×4, 12 cm⁻¹, 1.5 km/s, 26 ps, 3.4%; branch 1 at q = (1/7, 0, 0), ×2, 10 cm⁻¹, 1.8 km/s, 28 ps, 3.0%; branch 1 at q = (1/7, 0, 1/7), ×4, 12 cm⁻¹, 1.4 km/s, 21 ps, 2.8%; branch 1 at q = (0, 1/13, 0), ×2, 10 cm⁻¹, 1.9 km/s, 22 ps, 2.6%; branch 2 at q = (1/7, 0, 0), ×2, 10 cm⁻¹, 1.8 km/s, 25 ps, 2.6%; branch 1 at q = (0, 0, 1/7), ×2, 12 cm⁻¹, 1.8 km/s, 17 ps, 2.4%. The modes nearest Γ also stand for the longer waves that the mesh misses, so their shares, and those of the lowest frequencies, depend on the mesh. The four-phonon rates are sampled at random, so the lifetime and share of a mode that is scattered mostly that way can be far off.", "It would be 30% higher without four-phonon scattering, the same with one isotope of each element, and the same by relaxation times. Tunnelling between modes gives 44% of it, or 0.16 W/(m K), which is left out of the shares of the heat above. Our own correction for the longest sound waves, which phono3py's mesh samples poorly, gives 9% of the conductivity. In grains of 100 nm, whose walls scatter every phonon, it is 0.33 W/(m K), or 94% as much. That includes 0.16 W/(m K) of tunnelling, which was calculated again with the walls' scattering added to the modes' widths. Of the heat in those grains, tunnelling aside, half is carried below 27 cm⁻¹ and nine tenths below 112, and the lowest three branches carry 54%. With tunnelling, the conductivity within such a grain is 0.29 W/(m K) along a, 0.35 along b and 0.34 along c. Tunnelling isn't calculated again for the mean values without four-phonon scattering and with one isotope of each element, but is held at 0.16 W/(m K).", "By the fitted force constants, the lowest optical mode at Γ is 24 cm⁻¹, moving the atoms mostly along b, with 94% of its kinetic energy on In; and the lowest mode of the waves that double the cell, at q = (1/2, 0, 0), is 25 cm⁻¹, moving the atoms mostly along b, with 77% of its kinetic energy on In and 19% on Sb. Under 40 cm⁻¹ the fit can be off by tens of cm⁻¹, and can hide a weak instability. A mode can be low because its atoms are heavy, so these shares needn't show which atom is held most loosely.", "At 600 K its phonons are strongly damped. Heat then also shifts their frequencies, which is left out, and can change the value by a third or more.", "A separate calculation of its harmonic spectrum, by frozen waves, found no imaginary mode at its own wavevectors.", "The remaining notes are on the crystal's structure and ground state.", "In r²SCAN+rVV10, a gap as narrow as this crystal's is often half the real one, or less."]}, "run_times": {"this_property": ["Drawing of randomly displaced supercells: 1 s on 4 vCPUs (AMD EPYC).", "r²SCAN+rVV10 single point, 122 runs: from 13 s (36 atoms, 18 k-points) to 84 s (60 atoms, 40 k-points) on 16 vCPUs (AMD EPYC), summing to 65 min.", "r²SCAN DFPT permittivity and Born charges with their ground state (12 atoms, 120 k-points, further k-points of its own for the field's response): 2.0 min on 16 vCPUs (AMD EPYC).", "phono3py and FourPhonon, phonon Boltzmann transport with three-phonon scattering and randomly sampled four-phonon processes, after a fit of force constants to given forces (12 atoms, 637 three-phonon q-points): 2.2 min on 16 vCPUs (AMD EPYC).", "Together these used 18 vCPU-hours."]}}